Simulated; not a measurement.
{"formula": "Mn3O5", "space_group": "P-1", "property": "relaxed structure and formation energy", "method": {"name": "r²SCAN", "program": "dft", "known_error": "On oxides and halides in our tests, it missed measured formation enthalpies by 0.07 eV per atom and volumes by 1% on average. Its competing phases and elements may have used any of our builds. Put on one zero, their energies agreed within 0.13 meV per atom in nine of ten, but about one magnetic run in fifty ended in another state."}, "notes": ["A learned potential took the relaxation's first steps, and DFT finished it. No distortion of lower symmetry was looked for, except any that an order of spins or orbitals brings, so the crystal may be unstable against one.", "The hull is built from a list of measured and predicted phases of these elements, in the same method. Most of those were relaxed by a learned potential and then loosely by DFT, which in a few left the potential's cell as it was.", "In our tests the cohesive energies of 22 transition metals missed by 0.4 eV per atom on average, and a compound carries its elements' errors in proportion.", "A label such as Mn1 counts that element's sites, in the structure's order.", "The formation energy is relative to antiferromagnetic δ-Mn (lower in r²SCAN than its usual form) and O₂ molecules.", "Without a U, r²SCAN can turn an insulating oxide or halide with moments into a metal.", "r²SCAN can give a metal moments that are too large, or that the real one lacks, and can choose the wrong order.", "r²SCAN's large moments on Mn made several metals' volumes over 5% too large in our tests."], "caution": "Some of these results are doubtful; see the notes after them.", "values": {"formation_energy_eV_per_atom": -2.028, "energy_above_hull_meV_per_atom": 29, "cohesive_energy_eV_per_atom": 5.01, "band_gap_eV": 0.0, "states_at_fermi_level_per_eV_per_atom": 0.09, "unenhanced_sommerfeld_coefficient_mJ_per_K2_per_mol_of_atoms": 0.21, "density_g_per_cm3": 5.04, "volume_Å3_per_atom": 10.09, "magnetic_order": "ferrimagnetic", "kind_of_order_is_decided_in_this_method": true, "net_moment_μB_per_formula_unit": 0.02, "dimensions_of_bonding": 3, "is_polar": false, "nearest_neighbours_Å": {"Mn–O": 1.86}, "neighbours": {"Mn1": "6 O (2 at 1.90, 2 at 1.91 and 2 at 1.93 Å) [MnO₆ octahedron, angles 83 to 97°]", "Mn2": "6 O (2 at 1.90, 2 at 1.92 and 2 at 2.29 Å) [MnO₆ octahedron, uneven bonds, angles 84 to 96°]", "Mn3": "6 O at 1.86 to 2.21 Å [MnO₆ octahedron, uneven bonds, angles 78 to 105°]", "Mn4": "6 O at 1.87 to 2.07 Å [MnO₆ octahedron, uneven bonds, angles 80 to 101°]", "O1 and O4": "3 Mn at 1.86 to 1.92 Å", "O2": "4 Mn (3 at 1.93 to 2.01 and 1 at 2.29 Å)", "O3": "4 Mn at 1.90 to 2.17 Å", "O5": "4 Mn at 1.90 to 2.21 Å"}, "shortest_distances_of_other_pairs_Å": {"Mn–Mn": 2.68}, "lowest_mixture_of_other_formulas": [{"formula": "Mn5O8", "space_group": "C2/m", "share_of_atoms": 0.812, "formation_energy_eV_per_atom": -2.068, "structure_is_from": "the Materials Project"}, {"formula": "MnO2", "space_group": "P4_2/mnm", "share_of_atoms": 0.188, "formation_energy_eV_per_atom": -2.008, "structure_is_from": "the Materials Project"}], "energy_above_that_mixture_meV_per_atom": 29}, "structure": {"cell": {"a": 4.92, "b": 5.38, "c": 7.332, "alpha": 108.61, "beta": 93.87, "gamma": 115.34}, "sites": [["Mn", "1a", 0, 0, 0], ["Mn", "1b", 0, 0, 0.5], ["Mn", "2i", 0.378, 0.7369, 0.2826], ["Mn", "2i", 0.3735, 0.7623, 0.7886], ["O", "2i", 0.0215, 0.3691, 0.1586], ["O", "2i", 0.2101, 0.9964, 0.2312], ["O", "2i", 0.2698, 0.8594, 0.5699], ["O", "2i", 0.3433, 0.3882, 0.6519], ["O", "2i", 0.4056, 0.1691, 0.9587]], "relaxed_in": "r²SCAN", "before_relaxation": {"source": "a guess, made by putting other elements into another crystal's structure, and relaxing or resizing it with learned potentials", "space_group": "P-1", "cell": {"a": 4.958, "b": 5.393, "c": 7.288, "alpha": 109.14, "beta": 93.05, "gamma": 115.7}, "sites": [["Mn", "1a", 0, 0, 0], ["Mn", "1b", 0, 0, 0.5], ["Mn", "2i", 0.374, 0.734, 0.2813], ["Mn", "2i", 0.3745, 0.7648, 0.7889], ["O", "2i", 0.0194, 0.3692, 0.1563], ["O", "2i", 0.2088, 0.9968, 0.2347], ["O", "2i", 0.2664, 0.8539, 0.5688], ["O", "2i", 0.3427, 0.3939, 0.6548], ["O", "2i", 0.4103, 0.1703, 0.9574]]}}, "notes_on_the_results": {"notes": ["The states at the Fermi level are averaged over about 0.1 eV. Its bands overlap so little that this average may be what gives it most of them, so they and the Sommerfeld coefficient are only rough.", "In r²SCAN+U the crystal comes out ferromagnetic instead.", "Through their 6 O, Mn1 and Mn2 each share edges with 4 Mn, and corners with 8 Mn (Mn–O–Mn 120 to 138°). Through their 6 O, Mn3 and Mn4 each share a face with 1 Mn, edges with 3 Mn, and corners with 7 Mn (Mn–O–Mn 125 to 138°).", "Another structure of this formula, one built by analogy in space group C2/c, lies 16 meV per atom above the crystal.", "The relaxed crystal is itself among the listed phases, one built by analogy.", "Against the structure on which the magnetic orders were first compared, the lowest one's relaxation strains the crystal by up to 1.7% and shifts atoms by up to 0.04 Å.", "It has no gap, as the valence and conduction bands overlap, by at least 0.19 eV."]}, "run_times": {"relaxation_and_ground_state": ["The learned potential PET-OMat, first guess at the structure, which DFT may not use (16 atoms): 11 s on 4 vCPUs (Intel Xeon).", "r²SCAN single point, 50 runs (spin-polarised): from 6 s (16 atoms, 60 k-points) to 47 s (16 atoms, 540 k-points) on 16 vCPUs, summing to 15 min.", "r²SCAN relaxation, 7 runs (spin-polarised): from 29 s (16 atoms, 280 k-points, 7 steps) to 2.5 min (16 atoms, 280 k-points, 15 steps) on 16 vCPUs, summing to 6.9 min.", "r²SCAN single point with band energies, 4 runs (16 atoms, 540 k-points, spin-polarised): from 27 s (bands at 30 k-points) to 53 s (bands at 706 k-points) on 16 vCPUs (AMD EPYC), summing to 2.6 min.", "Together these used 6.6 vCPU-hours."]}}